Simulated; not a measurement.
{"formula": "C17H10AgF5N4O2", "space_group": "P-1", "property": "orbital make-up of the electronic states", "method": {"name": "r²SCAN+rVV10, with Löwdin's projections of the states", "program": "our DFT code", "known_error": "In our tests on 61 crystals, our DFT code and VASP agreed within 0.05 eV on a centre and 1 point on a share nine times in ten, but another choice of orbitals often changes a share by 10 to 60% of itself, and typically moves a centre by 0.1 eV, or by 0.3 for an early metal's d and 0.7 for a metal's p."}, "notes": ["Our DFT code projects the states on free atoms' orbitals, made orthogonal by Löwdin's method, and our own script averages over energy, so counts and shares are approximate.", "A shell's centre is the mean energy of the middle 80% of its filled states, over all its element's atoms, and its marks are the means around their 10% and 90% points. Its count includes its share of the bonds, so a formally empty shell has one too.", "Energies are from the valence-band top, and states are counted down to −12 eV. A shell may have gaps between its marks, so its centre is a mean and needn't be a level. Weight in a distant band can pull a mark far out, and the centre too.", "The shares of the highest filled and the lowest empty state are means over any states that are degenerate with them. Those within 0.3 eV can differ, since a flatter band nearby can outweigh that state.", "The rest of the states lies in shells that aren't named, such as most elements' outer s, or in no orbital, as between the atoms. Most metals' empty p shells aren't projected on, so their neighbours' counts and shares take in part of that weight.", "The remaining notes are on the crystal's structure and ground state.", "r²SCAN+rVV10 puts Cu's and Ag's filled d levels too high, so such a compound's gap is typically 0.6 to 1.1 eV too narrow, and can close."], "caution": "Some of these results are doubtful; see the notes after them.", "values": {"filled_shells": {"Ag 4d": {"electrons_per_atom": 9.9, "centre_eV": -1.72, "lower_mark_eV": -3.5, "upper_mark_eV": -0.3}, "C 2p": {"electrons_per_atom": 2.5, "centre_eV": -5.74, "lower_mark_eV": -10.0, "upper_mark_eV": -2.0}, "O 2p": {"electrons_per_atom": 4.7, "centre_eV": -3.24, "lower_mark_eV": -6.8, "upper_mark_eV": -0.8}, "N 2p": {"electrons_per_atom": 3.1, "centre_eV": -4.59, "lower_mark_eV": -8.5, "upper_mark_eV": -1.1}, "H 1s": {"electrons_per_atom": 0.7, "centre_eV": -6.43, "lower_mark_eV": -9.7, "upper_mark_eV": -3.6}, "F 2p": {"electrons_per_atom": 5.0, "centre_eV": -6.75, "lower_mark_eV": -10.3, "upper_mark_eV": -4.9}}, "shares_within_0.3_eV_of_the_valence_band_top_percent": {"Ag 4d": 45, "N 2p": 25, "O 2p": 10, "C 2p": 7, "H 1s": 1, "the rest": 12}, "shares_within_0.3_eV_of_the_conduction_band_bottom_percent": {"C 2p": 64, "N 2p": 31, "Ag 4d": 1, "the rest": 3}, "shares_of_the_highest_filled_state_percent": {"Ag 4d": 45, "N 2p": 28, "C 2p": 7, "O 2p": 6, "H 1s": 1, "the rest": 13}, "shares_of_the_lowest_empty_state_percent": {"C 2p": 63, "N 2p": 32, "Ag 4d": 1, "the rest": 3}}, "structure": {"cell": {"a": 5.419, "b": 10.325, "c": 14.999, "alpha": 73.44, "beta": 87.53, "gamma": 83.77}, "sites": [["Ag", "2i", 0.1696, 0.0417, 0.3881], ["C", "2i", 0.0252, 0.3615, 0.0094], ["C", "2i", 0.0862, 0.3774, 0.5635], ["C", "2i", 0.1164, 0.5436, 0.4143], ["C", "2i", 0.1485, 0.586, 0.9347], ["C", "2i", 0.1706, 0.446, 0.9452], ["C", "2i", 0.1985, 0.6913, 0.6297], ["C", "2i", 0.2061, 0.4204, 0.4769], ["C", "2i", 0.2249, 0.811, 0.8236], ["C", "2i", 0.2452, 0.7846, 0.1863], ["C", "2i", 0.2658, 0.8386, 0.2726], ["C", "2i", 0.3011, 0.6755, 0.8659], ["C", "2i", 0.3329, 0.884, 0.0961], ["C", "2i", 0.3813, 0.8855, 0.7575], ["C", "2i", 0.4024, 0.6062, 0.6146], ["C", "2i", 0.4236, 0.3395, 0.4525], ["C", "2i", 0.4633, 0.3718, 0.1621], ["C", "2i", 0.4715, 0.2004, 0.498], ["O", "2i", 0.08, 0.9152, 0.2852], ["O", "2i", 0.4632, 0.8029, 0.3149], ["N", "2i", 0.1585, 0.8212, 0.5805], ["N", "2i", 0.3246, 0.8751, 0.516], ["N", "2i", 0.3231, 0.298, 0.2274], ["N", "2i", 0.4028, 0.1686, 0.2685], ["H", "2i", 0.044, 0.2542, 0.0147], ["H", "2i", 0.0468, 0.8599, 0.8379], ["H", "2i", 0.0566, 0.6565, 0.6818], ["H", "2i", 0.157, 0.2856, 0.6151], ["H", "2i", 0.2029, 0.5757, 0.3463], ["H", "2i", 0.298, 0.4028, 0.9012], ["H", "2i", 0.3311, 0.9921, 0.7233], ["H", "2i", 0.3444, 0.1475, 0.5498], ["H", "2i", 0.3818, 0.4746, 0.1303], ["H", "2i", 0.4188, 0.4997, 0.6534], ["F", "2i", 0.0109, 0.7606, 0.173], ["F", "2i", 0.1768, 0.9978, 0.0734], ["F", "2i", 0.3426, 0.8285, 0.0251], ["F", "2i", 0.3918, 0.665, 0.1962], ["F", "2i", 0.4409, 0.0831, 0.8937]], "relaxed_in": "r²SCAN+rVV10", "starting_structure": "a measured one from the Crystallography Open Database"}, "ground_state": {"method": "r²SCAN+rVV10", "program": "our DFT code", "energy_above_hull_meV_per_atom": 345, "magnetic_order": "none"}, "notes_on_the_results": {"notes": ["What a shell has below the lowest energy that is counted, as in the 2s bands of N, O and F, is left out, so its count can be short. That limit may run through a band here, so the marks and centres of C 2p and F 2p may depend on it.", "The remaining notes are on the crystal's structure and ground state.", "Its volume ends 7% smaller than in the measured structure from which it began. The calculation leaves out thermal and zero-point expansion."]}, "run_times": {"this_property": ["Our DFT code, r²SCAN+rVV10 single point with density of states (78 atoms, 45 k-points, 264-point k-mesh for the density of states): 5.2 min on 16 vCPUs (AMD EPYC)."]}}